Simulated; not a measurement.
{"formula": "Y2Au8Ga", "space_group": "Immm", "property": "optical response and colour of a metal", "method": {"name": "r²SCAN", "program": "dft", "known_error": "In our tests on 21 metals, its reflectance near 633 nm missed the measured one by 4 percentage points in the median, but by 19 to 28 in copper, TiN and AuAl₂, and in an earlier test by 38 in VN."}, "notes": ["The spectrum is that of independent particles, without local fields or spin–orbit coupling. The free electrons' damping isn't calculated, but taken as 0.1 eV. The transitions between bands are smeared by 0.1 eV, and their lifetimes, which would smooth peaks and dips, are left out.", "A reflectance is a flat surface's at normal incidence, and the colour is that of its mirror reflection in daylight. They and ε are means over polarisations. The film is free-standing and has that mean ε, and the sunlight is AM1.5G. The sphere is far smaller than the wavelength, and a value for a range is a mean over photon energy.", "r²SCAN puts the filled d bands of Au too high, so any transitions from them begin too low, in a true metal by some tenths of an eV.", "The lowest plasmon is taken as the first energy at which ε₁ rises through zero with an ε₂ under 2, or under 5 if that zero is sharp. The strongest peak of energy loss can lie far higher. Over 8 eV ε₁ often grazes zero, so the plasmon can be many eV wide, and another zero could have counted. Its energy hasn't been tested against measurement."], "values": {"unscreened_plasma_energy_of_free_electrons_eV": 4.93, "least_unscreened_plasma_energy_over_polarisations_eV": 4.16, "polarisation_of_plasmon_and_onset": "along a", "lowest_plasmon_eV": 11.79, "interband_onset_eV": null, "reflectance_percent": {"450 nm": 57, "550 nm": 63, "633 nm": 65, "650 nm": 65}, "permittivity_at_633_nm": {"ε1": -9.8, "ε2": 19}, "interband_ε2": {"0.5 eV": 52, "0.75 eV": 41, "1 eV": 41, "1.25 eV": 38, "1.5 eV": 26, "2 eV": 18, "3 eV": 8.2, "5 eV": 6.6}, "plasmonic_quality_−ε1/ε2_at_633_nm": 0.52, "colour_CIELAB": {"L*": 84, "a*": -1, "b*": 6, "C*": 6}, "sunlight_absorbed_by_an_opaque_piece_percent": 34, "daylight_through_a_10_nm_film_percent": 27, "width_of_hyperbolic_range_eV": 0.0, "absorption_of_a_small_sphere_in_water_um2_per_um3": {"400 to 700 nm": 22, "700 to 1350 nm": 4.3}, "mean_interband_ε2_from_800_to_2500_nm": 39}, "structure": {"cell": {"a": 4.997, "b": 6.699, "c": 12.874}, "sites": [["Y", "4i", 0, 0, 0.2053], ["Au", "4g", 0, 0.2222, 0], ["Au", "4j", 0.5, 0, 0.3271], ["Au", "8l", 0, 0.2929, 0.3781], ["Ga", "2c", 0.5, 0.5, 0]], "relaxed_in": "r²SCAN", "starting_structure": "a calculated one from the Alexandria database"}, "ground_state": {"method": "r²SCAN", "program": "dft", "energy_above_hull_meV_per_atom": 47, "magnetic_order": "none"}, "notes_on_the_results": {"notes": ["The free electrons' plasma energy is 4.93 eV (5.4 along a, 5.2 along b and 4.2 along c). The plasmon is given for light polarised along a, where the crystal conducts best. That polarisation's ε₁ first rises through zero at 3.19 eV, but with an ε₂ of 7.2 that is too damped to count as a plasmon. The lowest zero that is sharp, or has little loss, is the plasmon at 11.79 eV.", "For light polarised along a, the ε₂ of the transitions between bands is already over 1 at 0.3 eV, the lowest energy that is looked at, so no onset is given. A clear window, in which it stays under 1 just above the plasmon, is looked for only where the plasmon lies under 5 eV.", "At 633 nm, by axis, ε is −12 + 14i along a, −14 + 23i along b and −3.2 + 20i along c. Depending on the polarisation, it reflects 69% along a, 69% along b and 57% along c, a contrast of 12 points.", "The absorption of a small sphere of it in water has no strong, clear peak between 0.5 and 5 eV, but rises to 68 μm² per μm³ by 5 eV. The sphere's plasmon needs ε₁ near −3.5 and a small ε₂.", "From 3.63 eV to 5.37 eV, ε₁ is negative for one polarisation and positive for another, and that is the widest of several such stretches. But to count as hyperbolic it has to be larger in size than ε₂ in both, and no such range is 0.05 eV wide. Within that stretch it comes nearest at 4.01 eV, where ε is 1.2 + 7.0i along a, 0.14 + 6.8i along b and −1.3 + 8.2i along c."]}, "run_times": {"this_property": ["r²SCAN single point with independent-particle optics (11 atoms, 320 k-points, 160-point k-mesh for the optics, 168 bands, k·p interpolation between the k-points): 3.2 min on 4 vCPUs (Intel Xeon)."]}}